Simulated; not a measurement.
{"title": "On HfF₄(100), SiCl₃(CH₃) hands one Cl to one Hf atom, and leaves with one of the surface's halogen atoms", "sort": "barrier of a ligand exchange", "process": "A model of a step in thermal atomic layer etching. Materials and reagents are varied systematically, so this pair needn't be a known or workable etch.", "equation": "F* + SiCl₃(CH₃) → Cl* + SiFCl₂(CH₃)", "notation": "A star marks what is bound to the surface. Each gas is the one written molecule, though some would condense or form dimers, as those of Al and Ga do strongly.", "surface": "HfF₄(100). The reacting atom is one of the top Hf atoms, chosen for its low coordination. It starts with 6 F as neighbours, of which 1 F is terminal. Only paths that hand the ligand to that atom were searched.", "series": [{"series": "On fluorides and fluorinated surfaces, SiCl₃(CH₃) hands one Cl to a metal atom, and leaves with one of the surface's halogen atoms", "what_changes": "the surface", "here": "HfF₄(100)"}, {"series": "On surfaces of HfF₄, SiCl₃(CH₃) hands one Cl to a metal atom, and leaves with one of the surface's halogen atoms", "what_changes": "the face or the site", "here": "HfF₄(100)"}, {"series": "On HfF₄(100), a reagent hands one Cl to one Hf atom, and leaves with one of the surface's halogen atoms", "what_changes": "the reagent", "here": "SiCl₃(CH₃)"}, {"series": "On HfF₄(100), a compound of Si hands one Cl to one Hf atom, and leaves with one of the surface's halogen atoms", "what_changes": "the ligands that stay", "here": "SiCl₃(CH₃)"}], "method": {"slab": "The slab was cut from the crystal, at r²SCAN+rVV10's lattice, as a stoichiometric and nonpolar one whose ending the learned potential PET-MAD chose. Both its sides were relaxed in r²SCAN+rVV10 before its lowest atoms were held. For this record DFT relaxed all but the 54 held atoms of the slab's 160 (Hf₃₂F₁₂₈), in a periodic cell of 12.51 by 12.51 Å at 104° (1.52 nm²) that is 30 Å high.", "dft": "Plane-wave PAW DFT, with a cutoff of 570 eV (around which the plane waves fade out), the Γ point alone, Gaussian smearing of 0.02 eV and a dipole correction. Each gas is one molecule in a box, at the same cutoff. Structures were converged on r²SCAN+rVV10's own forces, to 0.03 eV/Å unless a doubt says otherwise, by our optimiser, in which a learned potential only chooses the next point. Each energy is then a single point with a search for lower electronic states, magnetic ones included. The values in HSE06-D3(BJ), rev-vdW-DF2, RPBE and ωB97M-V are such single points on r²SCAN+rVV10's structures, and not those methods' own minima or saddles. RPBE has no dispersion term, so can put a state that dispersion binds, as it does a large adsorbed molecule, far too high.", "search": "Paths were searched with the potential PET-MAD (PET-MAD-S 1.6, learned from r²SCAN without spin), with D3(BJ) added. From 45 choices of reacting atoms it relaxed 296 poses with the bonds half made, tried to climb from 42 of them to saddles, and drove the bonds from 20 other starts, and found 28 paths, repeats included. The choices were of these sorts: Si goes to a terminal F of the same Hf atom; Si goes to a terminal F that isn't bonded to that Hf atom; Si goes to a bridging F of the same Hf atom; Si goes to a bridging F that isn't bonded to that Hf atom. 5 of the lowest paths were then tried in DFT. The record gives one that runs downhill from the gas if there is one, and otherwise the lowest, preferring those without side reactions. Each saddle has a negative curvature in DFT, and was followed down on both sides. A lower path, or another reaction altogether, may exist. Any barrier between the gas and the path's start wasn't searched for in DFT. Where a path's products lie above its saddle, it was ranked mostly by their energy in the potential. The potential also searched for deeper bound states, from about 30 starts in which the ligand had already passed.", "zero_point_terms": "They are harmonic, from the vibrations of 15 atoms at and around the reacting bonds, with all the others held.", "warnings": "The optimiser's points go through the program's interface for dynamics, which can warn of a trajectory's energy whenever the search jumps to an unrelated structure. A real change of electronic state at a given structure shows against its single point, and is then listed as a doubt."}, "known_errors": ["This sort missed our check against the temperatures at which chlorosilanes begin to exchange Cl for F on fluoride powders, which tests only an order. Over 14 cases, the path's highest point over the free reagent in r²SCAN+rVV10 put 16 of 22 like pairs (73%) in the measured order, where the mark was 75% and chance gives 50%. No other reagent or sort of surface was tested. Si(CH₃)₄, which doesn't react, lay above SiCl₄ on 5 of the 5 fluorides that have both values, where the mark was 5 of 6. No single step's measured barrier was found.", "A search with twice the effort and another seed led DFT to a highest saddle or a product over 0.1 eV lower in 8 of 28 repeated cases (by up to 1.19 eV), and to another sort of outcome in 3. On bare oxides alone, it found a lower one in 4 of 7. A finer k-mesh changed 14 cases' energies by 0.003 eV on average (0.4% of their mean size), and by at most 0.01.", "Molecules and crystals passed our check of the changes between like cases, against measured or tabulated enthalpies, which include the vibrations that these energies lack. r²SCAN+rVV10's mean errors, with their shares of the enthalpies' mean size, were 0.17 eV (5%) for 19 sublimations of halides, 0.10 eV (9%) for 13 gaseous dimers and adducts, 0.31 eV (33%) for 9 gas reactions that each exchange two to four F for Cl (half of it from InF₃ alone) and 0.33 eV (35%) for 4 reactions that form gaseous acetylacetonates. In the first two groups its values mostly lie above the enthalpies. On r²SCAN+rVV10's structures the four shares were 4, 8, 50 and 52% in HSE06-D3(BJ); 11, 10, 39 and 46% in rev-vdW-DF2; 43, 42, 41 and 53% in RPBE; 4, 5, 35 and 24% in ωB97M-V.", "Energies are electronic ones, extrapolated to no smearing, with no zero-point, thermal or entropy terms and no spin–orbit coupling. They hold for this slab and coverage, and the slab's size wasn't varied for this case."], "reacting_bonds": {"site_and_mechanism": "Si goes to a terminal F of the same Hf atom", "bonds_to_form": ["Cl162–Hf30", "Si161–F148"], "bonds_to_break": ["Si161–Cl162"], "bonds_free_to_break_or_stay": ["F148–Hf30"]}, "outcome": "One saddle was found on the path. Off this path, a larger rise is the leaving molecule's desorption (with any later settling of the surface), after the exchange, from the most strongly bound state that a separate search found.", "values": [{"quantity": "barrier", "definition": "The energy of the saddle less that of the adsorbed complex. The path itself starts 0.20 eV above the latter, and no barrier between those two was calculated.", "eV": {"r²SCAN+rVV10": 0.86, "HSE06-D3(BJ)": 0.85, "rev-vdW-DF2": 0.8, "RPBE": 0.8, "ωB97M-V": 0.87}, "agreement": "The slab's 4 methods with dispersion span 0.07 eV, or 8% of r²SCAN+rVV10's value.", "zero_point_term_to_add_eV": {"r²SCAN+rVV10": 0.0}}, {"quantity": "saddle's energy from the gas", "definition": "The energy of the saddle less that of the reactants apart. It's negative where the saddle lies below the gas's level.", "eV": {"r²SCAN+rVV10": 0.09, "HSE06-D3(BJ)": 0.13, "rev-vdW-DF2": 0.26, "RPBE": 1.32, "ωB97M-V": 0.08}, "agreement": "The slab's 4 methods with dispersion agree on the sign, and span 0.18 eV. RPBE, without dispersion, has the same sign as r²SCAN+rVV10.", "zero_point_term_to_add_eV": {"r²SCAN+rVV10": 0.03}}, {"quantity": "reverse barrier", "definition": "The energy of the saddle less that of the path's end.", "eV": {"r²SCAN+rVV10": 0.95, "HSE06-D3(BJ)": 0.91, "rev-vdW-DF2": 0.78, "RPBE": 0.65, "ωB97M-V": 0.96}, "agreement": "The slab's 4 methods with dispersion span 0.18 eV, or 19% of r²SCAN+rVV10's value.", "zero_point_term_to_add_eV": {"r²SCAN+rVV10": -0.02}}, {"quantity": "largest rise", "definition": "Each method's own largest rise from one state to a later one, between the reactants and the products, among the path's states that it calculated. In r²SCAN+rVV10 it's from the adsorbed complex to the saddle.", "eV": {"r²SCAN+rVV10": 0.86, "HSE06-D3(BJ)": 0.85, "rev-vdW-DF2": 0.8, "RPBE": 1.32, "ωB97M-V": 0.87}, "agreement": "The slab's 4 methods with dispersion span 0.07 eV, or 8% of r²SCAN+rVV10's value.", "zero_point_term_to_add_eV": {"r²SCAN+rVV10": 0.0}}, {"quantity": "adsorption energy", "definition": "The energy of the adsorbed complex less that of the reactants apart. It's negative where the gas binds, before it reacts. Only places near the reacting sites were searched.", "eV": {"r²SCAN+rVV10": -0.77, "HSE06-D3(BJ)": -0.72, "rev-vdW-DF2": -0.54, "RPBE": 0.52, "ωB97M-V": -0.79}, "agreement": "The slab's 4 methods with dispersion agree on the sign, and span 0.25 eV, or 32% of r²SCAN+rVV10's value. RPBE, without dispersion, has the opposite sign to r²SCAN+rVV10.", "zero_point_term_to_add_eV": {"r²SCAN+rVV10": 0.03}}, {"quantity": "reaction energy", "definition": "The energy of the products apart less that of the reactants apart. It's negative where the step releases energy. The surface after was relaxed from this path's end, and may not be in its lowest form.", "eV": {"r²SCAN+rVV10": -0.28, "HSE06-D3(BJ)": -0.27, "rev-vdW-DF2": -0.22, "RPBE": -0.09, "ωB97M-V": -0.28}, "agreement": "The slab's 4 methods with dispersion agree on the sign, and span 0.06 eV, or 21% of r²SCAN+rVV10's value. RPBE, without dispersion, has the same sign as r²SCAN+rVV10.", "zero_point_term_to_add_eV": {"r²SCAN+rVV10": 0.01}}, {"quantity": "reaction energy before anything leaves", "definition": "The energy of the path's end less that of the reactants apart.", "eV": {"r²SCAN+rVV10": -0.86, "HSE06-D3(BJ)": -0.78, "rev-vdW-DF2": -0.52, "RPBE": 0.67, "ωB97M-V": -0.88}, "agreement": "The slab's 4 methods with dispersion agree on the sign, and span 0.36 eV, or 42% of r²SCAN+rVV10's value. RPBE, without dispersion, has the opposite sign to r²SCAN+rVV10.", "zero_point_term_to_add_eV": {"r²SCAN+rVV10": 0.05}}, {"quantity": "desorption energy of what leaves", "definition": "The energy of the products apart less that of the path's end. It includes the surface's relaxation afterwards, and no barrier to it was searched for.", "eV": {"r²SCAN+rVV10": 0.57, "HSE06-D3(BJ)": 0.51, "rev-vdW-DF2": 0.3, "RPBE": -0.76, "ωB97M-V": 0.6}, "agreement": "The slab's 4 methods with dispersion agree on the sign, and span 0.30 eV, or 53% of r²SCAN+rVV10's value. RPBE, without dispersion, has the opposite sign to r²SCAN+rVV10.", "zero_point_term_to_add_eV": {"r²SCAN+rVV10": -0.04}}, {"quantity": "energy of the deepest bound state that a separate search found", "definition": "From the reactants apart. The potential proposed it, and DFT relaxed it. The way into it wasn't calculated. In it the exchange is done, and the molecule that is to leave is still adsorbed. It has the bonds Hf25–F148 2.28, Hf30–Cl162 2.31, F148–Si161 1.67, Si161–Cl163 2.01, Si161–Cl164 2.02 and Si161–C165 1.82 Å.", "eV": {"r²SCAN+rVV10": -1.25, "HSE06-D3(BJ)": -1.16, "rev-vdW-DF2": -0.91, "RPBE": 0.2, "ωB97M-V": -1.26}, "agreement": "The slab's 4 methods with dispersion agree on the sign, and span 0.35 eV, or 28% of r²SCAN+rVV10's value. RPBE, without dispersion, has the opposite sign to r²SCAN+rVV10."}, {"quantity": "rise from that state", "definition": "The energy of the leaving gas and the surface after the step, less that state's. It is the leaving molecule's desorption (with any later settling of the surface), after the exchange, from the most strongly bound state that a separate search found. It matters only if the molecule reaches that state. The other values count from the path's own states.", "eV": {"r²SCAN+rVV10": 0.97, "HSE06-D3(BJ)": 0.89, "rev-vdW-DF2": 0.7, "RPBE": -0.29, "ωB97M-V": 0.98}, "agreement": "The slab's 4 methods with dispersion span 0.28 eV, or 29% of r²SCAN+rVV10's value. RPBE, without dispersion, has the opposite sign to r²SCAN+rVV10."}], "rate_constants": {"about": "log₁₀ of rates in s⁻¹ over one saddle at one site, by harmonic transition-state theory. Each takes its method's energies, and r²SCAN+rVV10's quantum vibrations of the atoms that the zero-point terms cover, with those under 50 cm⁻¹ raised to that. The spread is that of the methods with dispersion. It isn't the whole error, since tunnelling, other paths, anharmonic motion and the other atoms' entropy are left out. None is given where a barrier is too low for the theory, or from a molecule that the method binds by under 3kT. They haven't been checked against measurements, and aren't rates of growth or etching.", "tables": [{"of": "From the gas over the saddle. It's for a free site and an ideal gas at 1 Torr, and holds while adsorbed molecules mostly desorb again. None is given where they would mostly fill the site.", "rates": [{"celsius": 150, "log10_per_second": {"r²SCAN+rVV10": -2.1, "HSE06-D3(BJ)": -2.6, "rev-vdW-DF2": -4.2, "RPBE": -16.8, "ωB97M-V": -2.0}, "spread_in_decades": 2.2}, {"celsius": 250, "log10_per_second": {"r²SCAN+rVV10": -1.7, "HSE06-D3(BJ)": -2.2, "rev-vdW-DF2": -3.4, "RPBE": -13.6, "ωB97M-V": -1.6}, "spread_in_decades": 1.8}, {"celsius": 350, "log10_per_second": {"r²SCAN+rVV10": -1.5, "HSE06-D3(BJ)": -1.8, "rev-vdW-DF2": -2.8, "RPBE": -11.4, "ωB97M-V": -1.4}, "spread_in_decades": 1.4}]}, {"of": "From the adsorbed complex over the saddle. The molecule can desorb instead, so this doesn't rank gases by how readily they react.", "rates": [{"celsius": 150, "log10_per_second": {"r²SCAN+rVV10": 1.7, "HSE06-D3(BJ)": 1.7, "rev-vdW-DF2": 2.4, "RPBE": null, "ωB97M-V": 1.5}, "spread_in_decades": 0.9}, {"celsius": 250, "log10_per_second": {"r²SCAN+rVV10": 3.6, "HSE06-D3(BJ)": 3.6, "rev-vdW-DF2": 4.2, "RPBE": null, "ωB97M-V": 3.5}, "spread_in_decades": 0.7}, {"celsius": 350, "log10_per_second": {"r²SCAN+rVV10": 4.9, "HSE06-D3(BJ)": 4.9, "rev-vdW-DF2": 5.4, "RPBE": null, "ωB97M-V": 4.8}, "spread_in_decades": 0.6}]}, {"of": "Backwards from the path's end over the saddle. The molecule can desorb instead, so this doesn't rank gases by how readily they react.", "rates": [{"celsius": 150, "log10_per_second": {"r²SCAN+rVV10": 1.1, "HSE06-D3(BJ)": 1.5, "rev-vdW-DF2": 3.1, "RPBE": null, "ωB97M-V": 0.9}, "spread_in_decades": 2.2}, {"celsius": 250, "log10_per_second": {"r²SCAN+rVV10": 3.2, "HSE06-D3(BJ)": 3.6, "rev-vdW-DF2": 4.9, "RPBE": null, "ωB97M-V": 3.1}, "spread_in_decades": 1.8}, {"celsius": 350, "log10_per_second": {"r²SCAN+rVV10": 4.7, "HSE06-D3(BJ)": 5.0, "rev-vdW-DF2": 6.0, "RPBE": null, "ωB97M-V": 4.6}, "spread_in_decades": 1.4}]}]}, "states": {"about": "All of these are r²SCAN+rVV10's, unless a key names another method. An atom's number is its place in the cell, and a bonded neighbour is any atom within about 1.3 times the sum of the covalent radii, which at a saddle can be a mere contact. Energies count from the surface before the step, with any arriving gas far away. An imaginary wavenumber is from DFT's curvature along a direction that the optimiser's model gave, so its size is a lower limit. Stiff vibrations are the harmonic ones above 1300 cm⁻¹, of the atoms around the reacting bonds alone. A slab's gap and edges are those of the whole thin slab at its k-points, surface states and underside included, so they aren't the material's own. Where a molecule has no bound empty level, its LUMO is a state of its box. The dipole is the whole cell's, and is positive where its positive end is on top.", "in_order": [{"state": "the surface before the step", "is": "a minimum", "lengths_Å": {"F148–Hf30": 1.87}, "bonded_neighbours_Å": {"Hf30": "F148 1.87, F128 2.01, F134 2.02, F117 2.02, F139 2.04, F109 2.11", "F148": "Hf30 1.87"}, "bader_charges_e": {"Hf30": 2.91, "F148": -0.66}, "gap_eV": {"r²SCAN+rVV10": 6.04, "HSE06-D3(BJ)": 7.61}, "band_edges_from_the_vacuum_eV": {"r²SCAN+rVV10": {"highest_filled": -10.82, "lowest_empty": -4.78}, "HSE06-D3(BJ)": {"highest_filled": -11.98, "lowest_empty": -4.38}}, "dipole_e_Å": 0.0}, {"state": "the arriving gas", "is": "a molecule of SiCH₃Cl₃", "lengths_Å": {"Si161–Cl162": 2.04}, "stiff_vibrations_per_cm": [1443, 1444, 3043, 3127, 3128], "bonded_neighbours_Å": {"Si161": "C165 1.84, Cl163 2.04, Cl162 2.04, Cl164 2.04", "Cl162": "Si161 2.04"}, "bader_charges_e": {"Si161": 2.99, "Cl162": -0.78}, "homo_lumo_gap_eV": {"r²SCAN+rVV10": 7.48, "HSE06-D3(BJ)": 8.03}}, {"state": "the adsorbed complex", "is": "a minimum off the path, the lowest that was found with the gas whole, which may lie at another site", "energy_eV": -0.77, "lengths_Å": {"Si161–Cl162": 2.13, "Cl162–Hf30": 2.82, "Cl162–F128": 2.86}, "stiff_vibrations_per_cm": [1434, 1435, 3035, 3121, 3137], "bonded_neighbours_Å": {"Hf30": "F148 1.88, F134 2.04, F128 2.05, F117 2.06, F139 2.07, F109 2.07, Cl162 2.82", "F128": "Hf30 2.05, Hf21 2.11", "Si161": "C165 1.82, Cl163 2.01, Cl164 2.02, Cl162 2.13", "Cl162": "Si161 2.13, Hf30 2.82"}, "bader_charges_e": {"Hf30": 2.9, "F128": -0.75, "Si161": 2.98, "Cl162": -0.74, "sum over the atoms from the gas": 0.11}, "gap_eV": {"r²SCAN+rVV10": 4.61, "HSE06-D3(BJ)": 5.68}, "dipole_e_Å": 0.58}, {"state": "the path's start", "is": "a minimum", "energy_eV": -0.57, "lengths_Å": {"Cl162–Hf30": 2.81, "Si161–F148": 3.12, "Si161–Cl162": 2.13, "F148–Hf30": 1.89}}, {"state": "the saddle", "is": "a saddle", "energy_eV": 0.09, "lengths_Å": {"Cl162–Hf30": 2.52, "Si161–F148": 1.99, "Si161–Cl162": 2.39, "F148–Hf30": 2.06}, "angles_deg": {"Si161–Cl162–Hf30": 94, "F148–Hf30–Cl162": 69, "Cl162–Si161–F148": 73, "Hf30–F148–Si161": 124}, "imaginary_wavenumber_per_cm": 102, "stiff_vibrations_per_cm": [1433, 1439, 3053, 3137, 3156], "bonded_neighbours_Å": {"Hf30": "F134 2.03, F117 2.03, F128 2.04, F148 2.06, F139 2.07, F109 2.08, Cl162 2.52", "F148": "Si161 1.99, Hf30 2.06", "Si161": "C165 1.83, F148 1.99, Cl163 2.04, Cl164 2.07, Cl162 2.39", "Cl162": "Si161 2.39, Hf30 2.52"}, "bader_charges_e": {"Hf30": 2.89, "F148": -0.81, "Si161": 2.94, "Cl162": -0.65}, "gap_eV": {"r²SCAN+rVV10": 3.63, "HSE06-D3(BJ)": 4.72}, "dipole_e_Å": 0.25}, {"state": "the path's end", "is": "a minimum", "energy_eV": -0.86, "lengths_Å": {"Cl162–Hf30": 2.35, "Si161–F148": 1.68, "Si161–Cl162": 3.58, "F148–Hf30": 2.24}, "stiff_vibrations_per_cm": [1436, 1441, 3036, 3121, 3128], "bonded_neighbours_Å": {"Hf30": "F109 2.01, F134 2.04, F117 2.06, F128 2.06, F139 2.11, F148 2.24, Cl162 2.35", "F148": "Si161 1.68, Hf30 2.24", "Si161": "F148 1.68, C165 1.82, Cl163 2.01, Cl164 2.01", "Cl162": "Hf30 2.35"}, "bader_charges_e": {"Hf30": 2.85, "F148": -0.87, "Si161": 3.07, "Cl162": -0.6}, "gap_eV": {"r²SCAN+rVV10": 4.23, "HSE06-D3(BJ)": 5.33}, "dipole_e_Å": 0.61}, {"state": "the surface after the step", "is": "a minimum", "lengths_Å": {"Cl162–Hf30": 2.3}, "bonded_neighbours_Å": {"Hf30": "F128 2.00, F134 2.02, F117 2.02, F139 2.03, F109 2.11, Cl162 2.30", "Cl162": "Hf30 2.30"}, "bader_charges_e": {"Hf30": 2.82, "Cl162": -0.57}, "gap_eV": {"r²SCAN+rVV10": 4.67, "HSE06-D3(BJ)": 5.76}, "band_edges_from_the_vacuum_eV": {"r²SCAN+rVV10": {"highest_filled": -9.39, "lowest_empty": -4.72}, "HSE06-D3(BJ)": {"highest_filled": -10.08, "lowest_empty": -4.32}}, "dipole_e_Å": 0.05}, {"state": "the leaving gas", "is": "a molecule of SiCH₃Cl₂F", "lengths_Å": {"Si161–F148": 1.58}, "stiff_vibrations_per_cm": [1443, 1446, 3039, 3123, 3130], "bonded_neighbours_Å": {"F148": "Si161 1.58", "Si161": "F148 1.58, C165 1.83, Cl164 2.03, Cl163 2.03"}, "bader_charges_e": {"F148": -0.87, "Si161": 3.1}, "homo_lumo_gap_eV": {"r²SCAN+rVV10": 7.93, "HSE06-D3(BJ)": 8.3}}]}, "structures": {"about": "Positions in Å of the reacting groups and the atoms that hold them, with the vacuum along +z. The minima and saddles are r²SCAN+rVV10's. The slab is periodic in its plane, so two bonded atoms may be printed a cell apart.", "the path's start": "Hf30 4.17 6.53 17.85; F109 5.42 5.96 16.25; F117 3.95 4.51 18.08; F128 5.83 7.67 18.19; F134 3.68 8.32 17.00; F139 2.84 6.06 16.36; F148 2.76 6.92 19.05; Si161 3.98 6.32 21.85; Cl162 5.34 5.81 20.30; Cl163 2.36 5.14 21.63; Cl164 5.00 5.78 23.52; C165 3.64 8.11 21.80; H166 4.58 8.67 21.86; H167 3.11 8.40 20.90; H168 3.03 8.38 22.67", "the saddle": "Hf30 4.16 6.52 17.89; F109 5.38 5.99 16.29; F117 3.97 4.51 18.08; F128 5.89 7.54 18.23; F134 3.67 8.35 17.16; F139 2.83 6.09 16.36; F148 2.37 6.81 18.86; Si161 2.11 6.62 20.82; Cl162 4.44 6.30 20.38; Cl163 0.33 5.75 20.32; Cl164 2.46 5.64 22.61; C165 1.95 8.42 21.14; H166 2.92 8.92 21.21; H167 1.37 8.89 20.35; H168 1.43 8.53 22.09", "the path's end": "Hf30 4.29 6.53 17.85; F109 5.40 5.95 16.27; F117 3.94 4.51 18.04; F128 5.73 7.99 17.75; F134 3.36 8.29 17.43; F139 2.82 6.09 16.39; F148 2.43 6.47 19.10; Si161 1.83 6.26 20.65; Cl162 5.34 6.23 19.93; Cl163 -0.13 5.98 20.38; Cl164 2.67 4.59 21.41; C165 2.27 7.80 21.54; H166 3.36 7.88 21.64; H167 1.89 8.66 20.99; H168 1.83 7.79 22.54", "the deeper bound state": "Hf25 -3.57 12.57 17.84; Hf30 4.20 6.50 17.84; F109 5.35 6.05 16.13; F117 4.29 4.51 18.10; F128 5.99 7.22 18.36; F134 3.72 8.32 17.08; F139 2.75 6.03 16.48; F148 -1.91 11.62 19.07; Si161 -1.51 11.36 20.67; Cl162 3.10 6.89 19.83; Cl163 0.43 10.83 20.58; Cl164 -1.76 13.15 21.56; C165 -2.63 10.07 21.31; H166 -2.43 9.90 22.36; H167 -3.67 10.40 21.21; H168 -2.50 9.14 20.76"}, "run_times": ["search for a molecule's low forms with the learned potential OrbMol-v2, 2 runs (8 atoms): 15 to 17 s each on 8 vCPUs (AMD EPYC, Intel Xeon).", "search for the step's paths with the learned potential PET-MAD and D3(BJ) (168 atoms): 12,375 s on 16 vCPUs (AMD EPYC).", "r²SCAN+rVV10 relaxation, with the learned potential PET-MAD choosing the steps, 13 runs (160 to 168 atoms): 63 to 480 s each on 16 vCPUs (AMD EPYC, Intel Xeon).", "r²SCAN+rVV10 single point, with a search for lower electronic states, 16 runs (160 to 168 atoms): 126 to 424 s each on 16 vCPUs (AMD EPYC, AMD EPYC 9755, Intel Xeon, Intel Xeon 6975P-C).", "r²SCAN+rVV10 relaxation of a molecule in the DFT code, with the learned potential PET-MAD choosing the steps, 3 runs (8 atoms): 37 to 61 s each on 8 vCPUs (AMD EPYC, Intel Xeon).", "r²SCAN+rVV10 single point of a molecule in the DFT code, with a search for lower electronic states, 5 runs (8 atoms): 47 to 70 s each on 8 vCPUs (AMD EPYC, AMD EPYC 9755, Intel Xeon).", "r²SCAN+rVV10 search for saddles and their ends in the DFT code, with the learned potential PET-MAD choosing the steps (168 atoms): 4,084 s on 16 vCPUs (Intel Xeon).", "rev-vdW-DF2 single point of a molecule in the DFT code, with a search for lower electronic states, 4 runs (8 atoms): 39 to 59 s each on 8 vCPUs (AMD EPYC, Intel Xeon).", "RPBE single point of a molecule in the DFT code, with a search for lower electronic states, 4 runs (8 atoms): 21 to 33 s each on 8 vCPUs (AMD EPYC, Intel Xeon).", "HSE06-D3(BJ) single point of a molecule in the DFT code, with a search for lower electronic states, 4 runs (8 atoms): 44 to 61 s each on 8 vCPUs (AMD EPYC, Intel Xeon).", "ωB97M-V single point of a molecule in the DFT code, with a search for lower electronic states, 2 runs (8 atoms): 223 to 229 s each on 8 vCPUs (AMD EPYC).", "rev-vdW-DF2 single point, with a search for lower electronic states, 4 runs (160 to 168 atoms): 73 to 155 s each on 16 vCPUs (AMD EPYC, Intel Xeon).", "RPBE single point, with a search for lower electronic states, 4 runs (160 to 168 atoms): 57 to 121 s each on 16 vCPUs (AMD EPYC, Intel Xeon).", "HSE06-D3(BJ) single point, with a search for lower electronic states, 2 runs (160 to 168 atoms): 26 to 28 s each on one H100.", "ωB97M-V single point, with a search for lower electronic states, 3 runs (160 atoms): 65 to 73 s each on one H200.", "rev-vdW-DF2 single points on 4 structures in the DFT code, with a search for lower electronic states (168 atoms): 527 s on 16 vCPUs (Intel Xeon).", "RPBE single points on 4 structures in the DFT code, with a search for lower electronic states (168 atoms): 287 s on 16 vCPUs (AMD EPYC).", "HSE06-D3(BJ) single points on 4 structures in the DFT code, with a search for lower electronic states (168 atoms): 110 s on one H100.", "ωB97M-V single points on 4 structures in the DFT code, with a search for lower electronic states (168 atoms): 319 s on one H100.", "r²SCAN+rVV10 force constants by finite differences in the DFT code, 5 runs (160 to 168 atoms): 487 to 3,478 s each on 16 vCPUs (AMD EPYC, AMD EPYC 9755, Intel Xeon).", "r²SCAN+rVV10 force constants by finite differences in the DFT code, 2 runs (8 atoms): 338 to 445 s each on 8 vCPUs (AMD EPYC, Intel Xeon).", "search for bound states with the learned potential PET-MAD and D3(BJ) (168 atoms): 419 s on 16 vCPUs (AMD EPYC).", "ωB97M-V single point, with a search for lower electronic states (168 atoms): 81 s on one H100.", "HSE06-D3(BJ) single point, with a search for lower electronic states, 2 runs (160 atoms): 26 to 29 s each on one H200.", "search for low forms with the learned potential PET-MAD and D3(BJ) (160 atoms): 2,476 s on 16 vCPUs (AMD EPYC).", "r²SCAN+rVV10 relaxation of a molecule in the DFT code, with the learned potential OrbMol-v2 choosing the steps, 2 runs (8 atoms): 35 to 36 s each on 16 vCPUs (AMD EPYC).", "a run of the DFT code that needed more memory, 2 runs (8 atoms): 96 to 100 s each on 8 vCPUs (AMD EPYC).", "ωB97M-V single point of a molecule in the DFT code, with a search for lower electronic states, 2 runs (8 atoms): 15 to 22 s each on one H200."]}